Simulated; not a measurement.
{"formula": "Nb2Mn3Ni", "space_group": "P6_3/mmc", "property": "surface energy and work function", "of": {"face": "(1 0 -1 1)", "terminations": ["half a plane of Nb, with 2 Mn at 0.53 Å beneath it as cut", "half a plane of Nb, with NbMn at 0.71 Å beneath it as cut"]}, "method": {"name": "r²SCAN on a slab", "program": "dft", "known_error": "In our r²SCAN tests on four faces of Fe and Ni, work functions were 0.25 to 1.0 eV too low, and Fe's mean surface energy matched measurement; other magnets' are untested."}, "notes": ["The slab was started in the crystal's magnetic order, and no other was tried at the face.", "The surface stress is rough: in our test on one face of a metal, it went from 0.8 to 1.9 N/m with the mesh and the thickness.", "The moments are sizes, for each element's outermost atoms, however deep those lie. Each is within a sphere whose radius is about 0.4 of its atom's shortest bond, so a change in that bond at the face changes the value by that alone.", "The cut leaves half of one plane on each side, and a face that ends in a whole plane can have very different values.", "The cut breaks 30.1 Nb–Mn (2.86 to 2.92 Å), 12.3 Nb–Ni (2.91 to 2.97 Å), 8.9 Mn–Mn (2.39 to 2.57 Å), 6.7 Mn–Ni (2.46 to 2.48 Å) and 6.7 Nb–Nb (2.88 to 3.15 Å) bonds per nm², for the two new faces together.", "The slab's two sides differ, so its energy and stress are their means, and any pair of numbers is in the order of the terminations.", "The slab is bare and stoichiometric. A learned potential (PET-OMat) chose its cut and starting positions, from which r²SCAN relaxed it, with its middle held. A reconstruction may have been missed, and no other thickness was tried.", "The remaining notes are on the crystal's structure and ground state.", "r²SCAN can give a metal moments that are too large, or that the real one lacks, and can choose the wrong order."], "caution": "The crystal's structure or ground state is in some doubt; see the notes after the results.", "structure": {"cell": {"a": 4.987, "c": 7.927}, "sites": [["Nb", "4f", "1/3", "2/3", 0.0658], ["Mn", "6h", 0.8293, 0.6586, 0.25], ["Ni", "2a", 0, 0, 0]], "relaxed_in": "r²SCAN", "starting_structure": "a calculated one from the Alexandria database", "slab": {"atoms": 72, "thickness_A": 11.4, "surface_cell": {"a": 9.4, "b": 9.91, "gamma": 74.1}}}, "values": {"mean_surface_energy_J_per_m2": 2.37, "work_function_eV": [4.18, 4.16], "mean_tensile_surface_stress_averaged_over_directions_N_per_m": 0.8, "outer_atoms_move_out_from_slab_middle_A": [{"Nb": -0.4}, {"Nb": -0.41}], "moment_within_spheres_of_topmost_atoms_μB": [{"Mn": 3.62, "Ni": 0.48}, {"Mn": 3.88, "Ni": 0.54}], "their_moment_within_spheres_in_the_crystal_μB": [{"Mn": 2.98, "Ni": 0.72}, {"Mn": 2.97, "Ni": 0.72}]}, "ground_state": {"method": "r²SCAN", "program": "dft", "energy_above_hull_meV_per_atom": 31, "magnetic_order": "antiferromagnetic"}, "notes_on_the_results": {"notes": ["Another cut of this face gives 2.34 J/m², as the mean of its two sides.", "The remaining notes are on the crystal's structure and ground state.", "In its magnetic order, a distortion strains the crystal by up to 1.3% and shifts atoms by up to 0.08 Å, which is averaged out in the structure that is given."]}, "run_times": {"this_property": ["The learned potential PET-OMat, first guess at the structure, which DFT may not use (24 atoms): 11 s on 4 vCPUs (AMD EPYC).", "The learned potential PET-OMat, screening and relaxations of candidate slabs, 3 runs (at most 96 atoms): from 60 s (1 face) to 3.0 min (7 faces) on 16 vCPUs (AMD EPYC), summing to 5.0 min.", "r²SCAN relaxation in a fixed cell, 5 runs (spin-polarised, cell with vacuum): from 2.2 min (48 atoms, 40 k-points, 6 steps) to 24 min (72 atoms, 16 k-points, 7 steps) on 16 vCPUs, summing to 51 min.", "r²SCAN single point, 2 runs (spin-polarised): 2.2 min (24 atoms, 616 k-points) and 12 min (48 atoms, 77 k-points, cell with vacuum) on 4 vCPUs.", "r²SCAN single point, 3 runs (spin-polarised): from 3.2 min (24 atoms, 648 k-points) to 22 min (72 atoms, 36 k-points, cell with vacuum) on 16 vCPUs (Intel Xeon), summing to 31 min.", "r²SCAN single point, 3 runs (spin-polarised): from 5 s (24 atoms, 693 k-points) to 17 s (72 atoms, 36 k-points, cell with vacuum) on one H100 GPU, summing to 32 s.", "Together these used 24 vCPU-hours and 32 s of an H100.", "These runs were for 5 cuts of its faces together."]}}